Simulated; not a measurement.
{"title": "Selective deposition: a molecule's loss from a full layer of Hacac [acetylacetone (enol)] on bare Ru(0001), by H₂ [hydrogen]", "notation": "A star marks what is bound to the surface. Where an atom or a bond is called the face's, it may be the layer's.", "scope": "Only a few sorts of loss were searched, and “the by-product” is whatever leaves the layer. The co-reactant has to react within the layer. Any that splits elsewhere on the metal and diffuses in is left out. No other isomer of what leaves was searched.", "series": [{"series": "Selective deposition: a molecule's loss from a layer of Hacac [acetylacetone (enol)] on each surface, by H₂ [hydrogen]", "what_changes": "the surface"}, {"series": "Selective deposition: a molecule's loss from a layer of each inhibitor on bare Ru(0001), by H₂ [hydrogen]", "what_changes": "the inhibitor"}, {"series": "Selective deposition: a molecule's loss from a layer of Hacac [acetylacetone (enol)] on bare Ru(0001), by each co-reactant", "what_changes": "the co-reactant"}], "method": {"slab": "The slab was cut from the bulk crystal, with 4 atomic layers. The lowest 2 are held at the bulk's places. Its pattern was then repeated in a wider cell. It carries a layer of C₅H₇O₂ from Hacac, held by C–Ru and O–Ru bonds (Hacac → C₅H₇O₂* + ½ H₂), with 4 in the cell, or 2.5 per nm². Learned potentials proposed that packing, and it's full by our own criterion. For each sort of loss up to three molecules were tried, from the half that the potential finds better held (or the nearest pairs, for a disulfide), and the easiest is given. A weaker one may go sooner, and the last ones later. For this record DFT relaxed all but the 50 held atoms of the slab's 156 (Ru₁₀₀C₂₀H₂₈O₈), in a periodic cell of 13.49 by 13.49 Å at 120° (1.57 nm²) that is 27.5 Å high.", "dft": "Plane-wave PAW DFT, with a cutoff of 540 eV (around which the plane waves fade out), a 2×2 mesh of k-points shifted from Γ by 0.5 and 0.5 of a step, Gaussian smearing of 0.2 eV and a dipole correction. Each gas is one molecule in a box, at the same cutoff. Structures were converged on r²SCAN+rVV10's own forces, to 0.03 eV/Å unless a doubt says otherwise, by our optimiser, in which a learned potential only chooses the next point. Each energy is then a single point with a search for lower electronic states, magnetic ones included. The values in optB88-vdW, rev-vdW-DF2 and RPBE are such single points on r²SCAN+rVV10's structures, and not those methods' own minima or saddles. RPBE has no dispersion term, so can put a state that dispersion binds, as it does a large adsorbed molecule, far too high.", "search_for_poses": "The bound state is the lowest unreacted one that the searches for reactions met, so only places near the reacting sites were tried.", "search_for_reactions": "The sorts of reaction were chosen by rule, from the molecule's groups and the face's sites. Each was searched with the potential PET-MAD (PET-MAD-S 1.6, learned from r²SCAN without spin), with D3(BJ) added, from many docked starts at a few sites of each kind, by climbing from half-made bonds and by driving them. DFT followed the likeliest paths of the likeliest sorts, going by their tops and by how firmly their products are held. A product is its own path's, and a lower one may lie at another site. A saddle has a negative curvature in DFT, and was followed down on both sides. No barrier was searched for between the gas, the bound state and a path's own start. A lower path, or another reaction altogether, may exist.", "warnings": "The optimiser's points go through the program's interface for dynamics, which can warn of a trajectory's energy whenever the search jumps to an unrelated structure. A real change of electronic state at a given structure shows against its single point, and is then listed as a doubt.", "states": "All of these are r²SCAN+rVV10's, unless a key names another method. An atom's number is its place in the cell, and a bonded neighbour is any atom within about 1.3 times the sum of the covalent radii, which at a saddle can be a mere contact. Energies count from the surface before the step, with any arriving gas far away. An imaginary wavenumber is from DFT's curvature along a direction that the optimiser's model gave, so its size is a lower limit. Where a molecule has no bound empty level, its LUMO is a state of its box. A d band's centre is taken from 10 eV below the Fermi level to 5 eV above. The dipole is the whole cell's, and is positive where its positive end is on top. Lists of vibrations hold the other atoms still, and so can give a smaller imaginary one. Positions are those of the molecule and the atoms that hold it, with the vacuum along +z."}, "known_errors": ["This method's transition states missed our check against measurements: r²SCAN+rVV10 put 18 of 19, mostly of small molecules on silicon and metals, lower against the gas than experiments do, and was off by 0.38 eV on average (76% of their mean size, or 3.7 decades in a rate at 250 °C), and rev-vdW-DF2 by 0.30 eV (59%). A second check judged r²SCAN+rVV10's mean errors by pass marks that we fixed beforehand. Its measurements are mostly of small molecules, and its desorptions mostly of weakly bound ones, near 200 K. The 55 free-energy barriers to desorption from metals were 22% off, mostly too high, which passes, but is no better than guessing one value for all (rev-vdW-DF2 was 30% off, mostly too low, and misses). Without Au and Ag r²SCAN+rVV10's error is 32%, which would miss. The 31 on bare oxides and graphite were 18% off, which passes (rev-vdW-DF2 was 29% off, and misses). The 20 prefactors of desorption were 1.5 decades off, mostly too high, which only just passes, but is no better than guessing one value for all. The 16 free-energy barriers to a first reaction on metals were 26% off, mostly too low, which misses (rev-vdW-DF2 was 26% off, mostly too low, and misses). The 14 free-energy barriers to a layer's decomposition on metals were 51% off, mostly too high, which misses, and is no better than guessing one value for all (rev-vdW-DF2 was 50% off, and misses). The worst was four times too high, in a perfect layer that left its fragments no free site, and 3 more layers gave no value. The 10 chances that a precursor reacts at a collision were 4.2 decades off, too high in 8, which misses, and is no better than guessing one value for all (rev-vdW-DF2 was 4.0 decades off, too high in 8, and misses). About half of those references are our estimates from the dose that saturates a face, whereas the calculation is for its best site. The 12 chances that H₂ or CH₄ reacts at a collision with a metal were 1.6 decades off, too high in 12, which passes (rev-vdW-DF2 was 1.0 decades off, too high in 10, and passes). The 43 full layers' densities were 27% off, which misses. On metals the outcome was right for 42 of 43 molecules that react on heating, and 18 of 27 that leave whole, which misses. Another 5 of its slowest cases hadn't ended. No rate was checked for a precursor of Mo, Ru or Hf, on a native oxide, or for any precursor on a layer.", "Outside the rates, energies are electronic ones, extrapolated to no smearing, with no zero-point, thermal or entropy terms and no spin–orbit coupling. They hold for this slab and coverage, and the slab's size wasn't varied for this case.", "The layer is one small, perfect patch, and its neighbours' rearranging adds noise to every energy. A molecule beside a gap, a step or an earlier loss may go much sooner. One that has made further bonds to the face or to its neighbours, which this layer leaves out, may go much later.", "These are calculated steps on ideal slabs, and no forecast of whether or where a film grows, even where the methods agree. A rule that we built on such steps called 22 of 50 published cases of selective deposition rightly (44%), where always saying “no selectivity” gets 25."], "doubts": ["Some of these results are doubtful; see the notes after them."], "binding": {"value": {"quantity": "adsorption energy, which is negative where it binds. With its sign turned it's the barrier to desorption, if none lies in the way of adsorption"}, "held_by": "2 bonds between its H and the face's Ru", "shortest_distances_Å": {"its H to the face's Ru": 1.7}, "its_most_stretched_bond": "H–H, by 25%", "states": {"the surface alone": {"bonded_neighbours_Å": {"Ru97": "9 Ru at 2.54 to 2.76"}, "bader_charges_e": {"Ru97": -0.04}, "work_function_eV": 3.36, "d_band_centres_from_the_fermi_level_eV": {"Ru97": -1.68}, "dipole_e_Å": 1.52}, "the free molecule": {"bonded_neighbours_Å": {"H157": "H158 0.74", "H158": "H157 0.74"}, "bader_charges_e": {"H157": 0.0, "H158": 0.0}, "homo_lumo_gap_eV": {"r²SCAN+rVV10": 10.91}}, "the bound molecule": {"bonded_neighbours_Å": {"Ru97": "H158 1.70, H157 1.70, 9 Ru at 2.60 to 2.77", "H157": "H158 0.93, Ru97 1.70", "H158": "H157 0.93, Ru97 1.70"}, "bader_charges_e": {"Ru97": 0.01, "H157": -0.04, "H158": -0.04, "sum over the atoms from the gas": -0.08}, "work_function_eV": 3.34, "dipole_e_Å": 1.53}}, "vibrations": {"method": "r²SCAN+rVV10, harmonic, with imaginary wavenumbers written as negative", "moving_atoms": "H2", "zero_point_energy_less_the_reactants_eV": 0.11, "wavenumbers_per_cm": [2311, 1853, 846, 515, 427, 186]}, "positions_Å": "Ru97 10.80 -1.57 12.35; H157 11.23 -1.44 13.99; H158 10.42 -1.90 13.97"}, "reactions": [{"sort": "the group's replacement by the co-reactant", "equation": "C₅H₇O₂* + H₂ → Hacac + H* (path 1 of 2)", "reacting_bonds": {"where_the_path's_search_began": "at a Ru atom bonded to two C and nine Ru, for the first molecule that was tried", "bonds_to_form": ["H158–C143"], "bonds_to_break": ["H157–H158"], "pairs_that_the_search_drew_together": ["H157–Ru89"], "bonds_free_to_break_or_stay": ["C143–Ru89", "C144–Ru89", "O145–Ru93", "C146–Ru88", "C147–Ru88", "O149–Ru92"]}, "outcome": "Two saddles were found on the path.", "values": [{"quantity": "barrier, from the bound molecule to the highest saddle"}, {"quantity": "energy of the highest saddle, from the reactants apart", "eV": {"optB88-vdW": 0.21, "rev-vdW-DF2": 0.04}}, {"quantity": "largest rise to a saddle on the path itself, between the two states that give it in r²SCAN+rVV10", "definition": "The energy of saddle 2 less that of intermediate 1. It's the path's largest rise from a minimum to a later saddle.", "eV": {"r²SCAN+rVV10": 0.74, "optB88-vdW": 0.71, "rev-vdW-DF2": 0.69, "RPBE": 0.63}, "agreement": "The slab's 3 methods with dispersion span 0.05 eV, or 7% of r²SCAN+rVV10's value."}, {"quantity": "reaction energy with all the products on the surface, from the reactants apart", "eV": {"optB88-vdW": 0.1, "rev-vdW-DF2": -0.02, "RPBE": 0.31}}, {"quantity": "reaction energy with the by-product in the gas, from the reactants apart", "eV": {"r²SCAN+rVV10": 1.21, "optB88-vdW": 0.93, "rev-vdW-DF2": 0.89, "RPBE": -1.16}, "agreement": "The slab's 3 methods with dispersion agree on the sign, and span 0.32 eV, or 26% of r²SCAN+rVV10's value. RPBE, without dispersion, has the opposite sign to r²SCAN+rVV10."}, {"quantity": "desorption energy of the by-product, which includes the surface's relaxation afterwards, with no barrier searched for"}], "notes": ["Where two minima follow each other on the path, the saddle between them wasn't located. They can differ in conformation or in bonding."], "states": [{"state": "the path's start", "is": "a minimum", "energy_eV": -0.26, "lengths_Å": {"H158–C143": 2.62, "H157–H158": 0.93, "H157–Ru89": 3.13, "C143–Ru89": 2.23, "C144–Ru89": 2.55, "O145–Ru93": 2.13, "C146–Ru88": 2.16, "C147–Ru88": 2.19, "O149–Ru92": 2.24}, "bonded_neighbours_Å": {"Ru88": "C146 2.16, C147 2.19, 9 Ru at 2.63 to 2.81", "Ru89": "C143 2.23, 9 Ru at 2.59 to 2.79", "Ru92": "O149 2.24, 9 Ru at 2.56 to 2.72", "Ru93": "O145 2.13, 9 Ru at 2.56 to 2.81", "C143": "H151 1.09, H150 1.09, C144 1.41, Ru89 2.23", "C144": "O145 1.33, C143 1.41, C146 1.44", "O145": "C144 1.33, Ru93 2.13", "C146": "H152 1.08, C147 1.42, C144 1.44, Ru88 2.16", "C147": "C146 1.42, C148 1.50, O149 1.42, Ru88 2.19", "O149": "H156 1.03, C147 1.42, Ru92 2.24", "H157": "H158 0.93, Ru90 1.69", "H158": "H157 0.93, Ru90 1.70"}, "bader_charges_e": {"Ru88": 0.1, "Ru89": 0.1, "Ru92": 0.14, "Ru93": 0.18, "C143": -0.15, "C144": 0.61, "O145": -1.18, "C146": -0.12, "C147": 0.36, "O149": -1.16, "H157": -0.03, "H158": -0.04}, "work_function_eV": 3.33, "dipole_e_Å": 1.54, "other_bonds_since_the_reactants": "Ru90–H157 and Ru90–H158 formed"}, {"state": "saddle 1", "is": "a saddle", "energy_eV": -0.26, "lengths_Å": {"H158–C143": 2.69, "H157–H158": 1.06, "H157–Ru89": 3.09, "C143–Ru89": 2.23, "C144–Ru89": 2.56, "O145–Ru93": 2.13, "C146–Ru88": 2.16, "C147–Ru88": 2.19, "O149–Ru92": 2.24}, "angles_deg": {"H157–H158–C143": 70, "Ru89–C143–H158": 73}, "imaginary_wavenumber_per_cm": 522, "bonded_neighbours_Å": {"Ru88": "C146 2.16, C147 2.19, 9 Ru at 2.63 to 2.81", "Ru89": "C143 2.23, 9 Ru at 2.60 to 2.79", "Ru92": "O149 2.24, 9 Ru at 2.56 to 2.72", "Ru93": "O145 2.13, 9 Ru at 2.56 to 2.81", "C143": "H151 1.09, H150 1.09, C144 1.41, Ru89 2.23", "C144": "O145 1.33, C143 1.41, C146 1.44", "O145": "C144 1.33, Ru93 2.13", "C146": "H152 1.08, C147 1.42, C144 1.44, Ru88 2.16", "C147": "C146 1.42, C148 1.50, O149 1.42, Ru88 2.19", "O149": "H156 1.03, C147 1.42, Ru92 2.24", "H157": "Ru90 1.64", "H158": "Ru90 1.67"}, "bader_charges_e": {"Ru88": 0.1, "Ru89": 0.1, "Ru92": 0.14, "Ru93": 0.18, "C143": -0.15, "C144": 0.61, "O145": -1.18, "C146": -0.12, "C147": 0.36, "O149": -1.16, "H157": -0.06, "H158": -0.06}, "work_function_eV": 3.35, "dipole_e_Å": 1.53, "other_bonds_since_the_reactants": "Ru90–H157 and Ru90–H158 formed"}, {"state": "intermediate 1", "is": "a minimum", "energy_eV": -0.81, "lengths_Å": {"H158–C143": 3.19, "H157–H158": 2.96, "H157–Ru89": 3.02, "C143–Ru89": 2.24, "C144–Ru89": 2.51, "O145–Ru93": 2.13, "C146–Ru88": 2.16, "C147–Ru88": 2.2, "O149–Ru92": 2.25}, "bonded_neighbours_Å": {"Ru88": "C146 2.16, C147 2.20, 9 Ru at 2.63 to 2.81", "Ru89": "C143 2.24, C144 2.51, 9 Ru at 2.60 to 2.78", "Ru92": "O149 2.25, 9 Ru at 2.56 to 2.73", "Ru93": "O145 2.13, 9 Ru at 2.57 to 2.81", "C143": "H150 1.08, H151 1.09, C144 1.41, Ru89 2.24", "C144": "O145 1.34, C143 1.41, C146 1.44, Ru89 2.51", "O145": "C144 1.34, Ru93 2.13", "C146": "H152 1.08, C147 1.42, C144 1.44, Ru88 2.16", "C147": "C146 1.42, C148 1.50, O149 1.42, Ru88 2.20", "O149": "H156 1.03, C147 1.42, Ru92 2.25", "H157": "Ru90 1.79, Ru94 1.81", "H158": "Ru85 1.85, Ru90 1.88, Ru81 1.97"}, "bader_charges_e": {"Ru88": 0.1, "Ru89": 0.11, "Ru92": 0.14, "Ru93": 0.18, "C143": -0.15, "C144": 0.6, "O145": -1.18, "C146": -0.12, "C147": 0.36, "O149": -1.16, "H157": -0.24, "H158": -0.28}, "work_function_eV": 3.38, "dipole_e_Å": 1.5, "other_bonds_since_the_reactants": "Ru81–H158, Ru85–H158, Ru90–H157, Ru90–H158 and Ru94–H157 formed"}, {"state": "intermediate 2", "is": "a minimum", "energy_eV": -0.63, "lengths_Å": {"H158–C143": 2.3, "H157–H158": 2.56, "H157–Ru89": 3.02, "C143–Ru89": 2.27, "C144–Ru89": 2.55, "O145–Ru93": 2.13, "C146–Ru88": 2.16, "C147–Ru88": 2.2, "O149–Ru92": 2.23}, "other_bonds_since_the_reactants": "Ru85–H158, Ru89–H158, Ru90–H157, Ru90–H158 and Ru94–H157 formed"}, {"state": "saddle 2", "is": "a saddle", "lengths_Å": {"H158–C143": 1.4, "H157–H158": 2.41, "H157–Ru89": 3.02, "C143–Ru89": 2.31, "C144–Ru89": 2.34, "O145–Ru93": 2.12, "C146–Ru88": 2.16, "C147–Ru88": 2.18, "O149–Ru92": 2.27}, "angles_deg": {"H157–H158–C143": 98, "Ru89–C143–H158": 48}, "imaginary_wavenumber_per_cm": 777, "bonded_neighbours_Å": {"Ru88": "C146 2.16, C147 2.18, 9 Ru at 2.62 to 2.83", "Ru89": "H158 1.74, C143 2.31, C144 2.34, 9 Ru at 2.68 to 2.78", "Ru92": "O149 2.27, 9 Ru at 2.56 to 2.73", "Ru93": "O145 2.12, 9 Ru at 2.57 to 2.83", "C143": "H150 1.09, H151 1.09, H158 1.40, C144 1.45, Ru89 2.31", "C144": "O145 1.34, C143 1.45, C146 1.45, Ru89 2.34", "O145": "C144 1.34, Ru93 2.12", "C146": "H152 1.08, C147 1.42, C144 1.45, Ru88 2.16", "C147": "C146 1.42, C148 1.50, O149 1.42, Ru88 2.18", "O149": "H156 1.02, C147 1.42, Ru92 2.27", "H157": "Ru94 1.80, Ru90 1.82", "H158": "C143 1.40, Ru89 1.74"}, "bader_charges_e": {"Ru88": 0.11, "Ru89": 0.08, "Ru93": 0.2, "C143": -0.12, "C144": 0.59, "O145": -1.16, "C146": -0.12, "C147": 0.36, "O149": -1.16, "H157": -0.25, "H158": -0.03}, "work_function_eV": 3.29, "dipole_e_Å": 1.58, "other_bonds_since_the_reactants": "Ru90–H157 and Ru94–H157 formed"}, {"state": "the path's end", "is": "a minimum", "lengths_Å": {"H158–C143": 1.16, "H157–H158": 2.45, "H157–Ru89": 2.92, "C143–Ru89": 2.49, "C144–Ru89": 2.41, "O145–Ru93": 2.12, "C146–Ru88": 2.16, "C147–Ru88": 2.17, "O149–Ru92": 2.26}, "bonded_neighbours_Å": {"Ru88": "C146 2.16, C147 2.17, 9 Ru at 2.62 to 2.83", "Ru89": "H158 1.92, C144 2.41, C143 2.49, 9 Ru at 2.65 to 2.78", "Ru92": "O149 2.26, 9 Ru at 2.56 to 2.72", "Ru93": "O145 2.12, 9 Ru at 2.57 to 2.83", "C143": "H150 1.09, H151 1.09, H158 1.16, C144 1.49, Ru89 2.49", "C144": "O145 1.34, C146 1.44, C143 1.49, Ru89 2.41", "O145": "C144 1.34, Ru93 2.12", "C146": "H152 1.08, C147 1.42, C144 1.44, Ru88 2.16", "C147": "C146 1.42, C148 1.50, O149 1.43, Ru88 2.17", "O149": "H156 1.02, C147 1.43, Ru92 2.26", "H157": "Ru94 1.79, Ru90 1.81", "H158": "C143 1.16, Ru89 1.92"}, "bader_charges_e": {"Ru88": 0.11, "Ru89": 0.04, "Ru92": 0.14, "Ru93": 0.19, "C143": -0.06, "C144": 0.59, "O145": -1.17, "C146": -0.12, "O149": -1.15, "H157": -0.25, "H158": 0.01}, "work_function_eV": 3.26, "dipole_e_Å": 1.6, "other_bonds_since_the_reactants": "Ru89–H158, Ru90–H157 and Ru94–H157 formed"}, {"state": "the surface after the step", "is": "a minimum", "lengths_Å": {"H157–Ru89": 1.89}, "bonded_neighbours_Å": {"Ru88": "9 Ru at 2.55 to 2.73", "Ru89": "H157 1.89, 9 Ru at 2.59 to 2.71", "Ru92": "9 Ru at 2.55 to 2.72", "Ru93": "9 Ru at 2.55 to 2.70", "H157": "Ru89 1.89, Ru94 1.90, Ru90 1.90"}, "bader_charges_e": {"Ru88": -0.08, "Ru89": 0.02, "Ru93": -0.06, "H157": -0.29}, "work_function_eV": 3.78, "dipole_e_Å": 1.18, "other_bonds_since_the_reactants": "Ru84–C130, Ru90–H157 and Ru94–H157 formed"}, {"state": "the leaving gas", "is": "a molecule of C₅H₈O₂", "lengths_Å": {"H158–C143": 1.09}, "bonded_neighbours_Å": {"C143": "H150 1.09, H151 1.09, H158 1.09, C144 1.50", "C144": "O145 1.25, C146 1.43, C143 1.50", "O145": "C144 1.25", "C146": "H152 1.08, C147 1.37, C144 1.43", "C147": "O149 1.31, C146 1.37, C148 1.49", "O149": "H156 1.03, C147 1.31", "H158": "C143 1.09"}, "bader_charges_e": {"C143": 0.01, "C144": 0.92, "O145": -1.2, "C146": -0.05, "C147": 0.67, "O149": -1.2, "H158": 0.02}, "homo_lumo_gap_eV": {"r²SCAN+rVV10": 4.08}}], "vibrations_at_its_top": {"method": "r²SCAN+rVV10, harmonic, with imaginary wavenumbers written as negative", "moving_atoms": "C5H9O2", "wavenumbers_per_cm": [3201, 3154, 3100, 3056, 2995, 2902, 2721, 1656, 1529, 1469, 1456, 1431, 1415, 1391, 1328, 1321, 1262, 1221, 1116, 1098, 1088, 1039, 1011, 987, 984, 916, 897, 832, 788, 679, 651, 617, 528, 472, 420, 417, 398, 373, 366, 307, 293, 282, 269, 182, 156, 150, 117, -778]}, "positions_Å": {"saddle 2": "Ru88 4.11 5.38 12.43; Ru89 1.34 5.44 12.46; Ru90 -1.33 5.43 12.29; Ru92 5.36 7.77 12.31; Ru93 2.67 7.81 12.30; Ru94 0.00 7.80 12.27; C143 1.07 5.62 14.75; C144 2.36 6.19 14.42; O145 2.54 7.53 14.40; C146 3.54 5.37 14.52; C147 4.86 5.88 14.42; C148 5.99 5.14 15.08; O149 5.04 7.29 14.51; H150 0.34 6.34 15.09; H151 1.13 4.71 15.35; H152 3.41 4.38 14.93; H153 6.94 5.18 14.52; H154 6.18 5.55 16.08; H155 5.74 4.08 15.17; H156 4.08 7.63 14.58; H157 -1.16 6.91 13.33; H158 0.28 5.02 13.76", "the surface after the step": "Ru88 4.06 5.48 12.29; Ru89 1.36 5.45 12.33; Ru90 -1.32 5.44 12.31; Ru92 5.36 7.77 12.29; Ru93 2.73 7.77 12.29; Ru94 0.03 7.76 12.30; H157 0.02 6.22 13.41"}}, {"sort": "the group's replacement by the co-reactant", "equation": "C₅H₇O₂* + H₂ → Hacac + H* (path 2 of 2)", "reacting_bonds": {"where_the_path's_search_began": "at a Ru atom bonded to two C and nine Ru, for the second molecule that was tried", "bonds_to_form": ["H158–C101"], "bonds_to_break": ["H157–H158"], "pairs_that_the_search_drew_together": ["H157–Ru98"], "bonds_free_to_break_or_stay": ["C101–Ru98", "C102–Ru78", "C102–Ru98", "O103–Ru78", "C104–Ru77", "C105–Ru77", "O107–Ru82"]}, "outcome": "Two saddles were found on the path. The product has a lower form, which a learned potential found and DFT relaxed, and the way to it wasn't calculated.", "values": [{"quantity": "barrier, from the bound molecule to the highest saddle"}, {"quantity": "energy of the highest saddle, from the reactants apart", "eV": {"optB88-vdW": 0.12, "rev-vdW-DF2": 0.0, "RPBE": 0.42}}, {"quantity": "largest rise to a saddle on the path itself, between the two states that give it in r²SCAN+rVV10", "definition": "The energy of saddle 2 less that of intermediate 1. It's the path's largest rise from a minimum to a later saddle.", "eV": {"r²SCAN+rVV10": 0.63, "optB88-vdW": 0.57, "rev-vdW-DF2": 0.55, "RPBE": 0.6}, "agreement": "The slab's 3 methods with dispersion span 0.08 eV, or 13% of r²SCAN+rVV10's value."}, {"quantity": "reaction energy with all the products on the surface, from the reactants apart", "eV": {"r²SCAN+rVV10": -0.2, "optB88-vdW": 0.01, "rev-vdW-DF2": -0.06, "RPBE": 0.3}, "agreement": "The slab's 3 methods with dispersion lie on both sides of zero, and span 0.21 eV, or 105% of r²SCAN+rVV10's value. RPBE, without dispersion, has the opposite sign to r²SCAN+rVV10."}, {"quantity": "reaction energy with the by-product in the gas, from the reactants apart", "eV": {"r²SCAN+rVV10": 1.75, "optB88-vdW": 1.42, "rev-vdW-DF2": 1.42, "RPBE": -0.66}, "agreement": "The slab's 3 methods with dispersion agree on the sign, and span 0.33 eV, or 19% of r²SCAN+rVV10's value. RPBE, without dispersion, has the opposite sign to r²SCAN+rVV10."}, {"quantity": "the same, with the product in its settled form", "eV": {"r²SCAN+rVV10": 1.42, "optB88-vdW": 1.13, "rev-vdW-DF2": 1.1, "RPBE": -1.01}, "agreement": "The slab's 3 methods with dispersion agree on the sign, and span 0.32 eV, or 23% of r²SCAN+rVV10's value. RPBE, without dispersion, has the opposite sign to r²SCAN+rVV10."}, {"quantity": "desorption energy of the by-product, which includes the surface's relaxation afterwards, with no barrier searched for"}], "notes": ["Where two minima follow each other on the path, the saddle between them wasn't located. They can differ in conformation or in bonding."], "states": [{"state": "saddle 2", "is": "a saddle", "lengths_Å": {"H158–C101": 1.42, "H157–H158": 3.62, "H157–Ru98": 3.26, "C101–Ru98": 2.32, "C102–Ru78": 2.62, "C102–Ru98": 2.48, "O103–Ru78": 2.11, "C104–Ru77": 2.18, "C105–Ru77": 2.25, "O107–Ru82": 2.23}, "angles_deg": {"H157–H158–C101": 67, "Ru98–C101–H158": 47}, "imaginary_wavenumber_per_cm": 742, "bonded_neighbours_Å": {"Ru77": "C104 2.18, C105 2.25, 9 Ru at 2.64 to 2.79", "Ru78": "O103 2.11, 9 Ru at 2.55 to 2.79", "Ru82": "O107 2.23, 9 Ru at 2.57 to 2.76", "Ru98": "H158 1.72, C101 2.32, C102 2.48, 9 Ru at 2.64 to 2.78", "C101": "H109 1.08, H108 1.09, C102 1.44, Ru98 2.32", "C102": "O103 1.34, C104 1.44, C101 1.44, Ru98 2.48", "O103": "C102 1.34, Ru78 2.11", "C104": "H110 1.08, C105 1.42, C102 1.44, Ru77 2.18", "C105": "O107 1.42, C104 1.42, C106 1.49, Ru77 2.25", "O107": "H114 1.02, C105 1.42, Ru82 2.23", "H157": "Ru97 1.63", "H158": "Ru98 1.72"}, "bader_charges_e": {"Ru77": 0.1, "Ru78": 0.19, "Ru82": 0.14, "Ru98": 0.09, "C101": -0.12, "C102": 0.59, "O103": -1.17, "C104": -0.11, "C105": 0.37, "O107": -1.15, "H157": -0.25, "H158": -0.03}, "work_function_eV": 3.32, "dipole_e_Å": 1.55, "other_bonds_since_the_reactants": "Ru97–H157 formed"}, {"state": "the path's end", "is": "a minimum", "energy_eV": -0.2, "lengths_Å": {"H158–C101": 1.16, "H157–H158": 3.08, "H157–Ru98": 3.24, "C101–Ru98": 2.51, "C102–Ru78": 2.59, "C102–Ru98": 2.56, "O103–Ru78": 2.12, "C104–Ru77": 2.17, "C105–Ru77": 2.23, "O107–Ru82": 2.22}, "bonded_neighbours_Å": {"Ru77": "C104 2.17, C105 2.23, 9 Ru at 2.66 to 2.79", "Ru78": "O103 2.12, 9 Ru at 2.56 to 2.79", "Ru82": "O107 2.22, 9 Ru at 2.57 to 2.76", "Ru98": "H158 1.88, C101 2.51, 9 Ru at 2.61 to 2.79", "C101": "H108 1.09, H109 1.09, H158 1.16, C102 1.49, Ru98 2.51", "C102": "O103 1.33, C104 1.44, C101 1.49", "O103": "C102 1.33, Ru78 2.12", "C104": "H110 1.08, C105 1.42, C102 1.44, Ru77 2.17", "C105": "O107 1.42, C104 1.42, C106 1.50, Ru77 2.23", "O107": "H114 1.01, C105 1.42, Ru82 2.22", "H157": "Ru97 1.63", "H158": "C101 1.16, Ru98 1.88"}, "bader_charges_e": {"Ru77": 0.11, "Ru78": 0.19, "Ru82": 0.15, "Ru98": 0.04, "C101": -0.04, "C102": 0.6, "O103": -1.17, "C104": -0.11, "O107": -1.15, "H157": -0.25, "H158": 0.03}, "work_function_eV": 3.28, "dipole_e_Å": 1.58, "other_bonds_since_the_reactants": "Ru97–H157 and Ru98–H158 formed"}, {"state": "the surface after the step", "is": "a minimum", "lengths_Å": {"H157–Ru98": 3.04}, "bonded_neighbours_Å": {"Ru77": "9 Ru at 2.55 to 2.69", "Ru78": "9 Ru at 2.56 to 2.70", "Ru82": "9 Ru at 2.55 to 2.71", "Ru98": "9 Ru at 2.54 to 2.70", "H157": "Ru97 1.64"}, "bader_charges_e": {"Ru77": -0.04, "Ru98": -0.01, "H157": -0.22}, "work_function_eV": 3.65, "dipole_e_Å": 1.28, "other_bonds_since_the_reactants": "Ru97–H157 formed"}, {"state": "the settled product", "bonded_neighbours_Å": {"Ru77": "H157 1.90, 9 Ru at 2.58 to 2.70", "Ru78": "9 Ru at 2.56 to 2.71", "Ru82": "9 Ru at 2.55 to 2.72", "Ru98": "9 Ru at 2.55 to 2.71", "H157": "Ru76 1.90, Ru97 1.90, Ru77 1.90"}, "bader_charges_e": {"Ru77": 0.01, "Ru82": -0.06, "Ru98": -0.03, "H157": -0.3}, "work_function_eV": 3.63, "dipole_e_Å": 1.3}]}], "notes_on_the_results": {"doubts": ["The layer is crowded, in that its weakest molecule gains 1.2 eV less than a lone one in r²SCAN+rVV10. Any one molecule's loss can relieve that, so a fast loss may only thin the layer.", "The bound molecule has a bond far longer than in the gas (H–H, by 25%), so it's only loosely called whole."]}, "run_times": ["r²SCAN+rVV10 relaxation, with the learned potential PET-MAD choosing the steps, 9 runs (143 to 158 atoms): 260 to 681 s each on 16 vCPUs (AMD EPYC, Intel Xeon).", "r²SCAN+rVV10 single point, with a search for lower electronic states, 21 runs (143 to 158 atoms): 1,527 to 4,124 s each on 16 vCPUs (AMD EPYC, Intel Xeon).", "r²SCAN+rVV10 relaxation of a molecule in the DFT code, with the learned potential PET-MAD choosing the steps, 3 runs (2 to 15 atoms): 13 to 54 s each on 8 vCPUs (AMD EPYC, Intel Xeon).", "r²SCAN+rVV10 single point of a molecule in the DFT code, with a search for lower electronic states, 3 runs (2 to 15 atoms): 18 to 104 s each on 8 vCPUs (AMD EPYC, Intel Xeon).", "search for the step's paths with the learned potential PET-MAD and D3(BJ) (158 atoms): 6,587 s on 32 vCPUs (Intel Xeon).", "r²SCAN+rVV10 search for saddles and their ends in the DFT code, with the learned potential PET-MAD choosing the steps, 2 runs (158 atoms): 4,813 to 7,482 s each on 16 vCPUs (AMD EPYC).", "anneals by molecular dynamics, and relaxations with a learned potential, and not DFT, 2 runs (143 atoms): 34 to 41 s each on one shared H100.", "rev-vdW-DF2 single point, with a search for lower electronic states, 2 runs (143 to 156 atoms): 752 to 1,154 s each on 16 vCPUs (AMD EPYC).", "optB88-vdW single point, with a search for lower electronic states, 2 runs (143 to 156 atoms): 1,217 to 1,256 s each on 16 vCPUs (AMD EPYC).", "RPBE single point, with a search for lower electronic states, 2 runs (143 to 156 atoms): 671 to 1,139 s each on 16 vCPUs (AMD EPYC).", "rev-vdW-DF2 single point of a molecule in the DFT code, with a search for lower electronic states, 3 runs (2 to 15 atoms): 10 to 38 s each on 8 vCPUs (AMD EPYC).", "optB88-vdW single point of a molecule in the DFT code, with a search for lower electronic states, 3 runs (2 to 15 atoms): 10 to 44 s each on 8 vCPUs (AMD EPYC).", "RPBE single point of a molecule in the DFT code, with a search for lower electronic states, 3 runs (2 to 15 atoms): 6 to 22 s each on 8 vCPUs (AMD EPYC).", "rev-vdW-DF2 single points on 6 structures in the DFT code, with a search for lower electronic states, 2 runs (158 atoms): 4,952 to 7,439 s each on 16 vCPUs (AMD EPYC).", "optB88-vdW single points on 6 structures in the DFT code, with a search for lower electronic states, 2 runs (158 atoms): 5,123 to 6,275 s each on 16 vCPUs (AMD EPYC).", "RPBE single points on 6 structures in the DFT code, with a search for lower electronic states, 2 runs (158 atoms): 4,333 to 7,280 s each on 16 vCPUs (AMD EPYC).", "r²SCAN+rVV10 force constants by finite differences in the DFT code, 7 runs (143 to 158 atoms): 761 to 8,253 s each on 16 vCPUs (AMD EPYC, Intel Xeon).", "r²SCAN+rVV10 force constants by finite differences in the DFT code, 2 runs (2 to 15 atoms): 25 to 1,158 s each on 8 vCPUs (AMD EPYC, Intel Xeon)."]}